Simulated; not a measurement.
{"material": "amorphous Si₇₄Zr₂₁B₅ oxide", "family": "silicate glasses and oxynitrides", "design": {"base": "Si", "second": "B", "second_percent": 5, "third": "Zr", "third_percent": 21, "fourth": null, "fourth_percent": 0, "nitrogen": 0}, "nominal_atomic_percent": {"B": 1.68, "O": 66.39, "Si": 24.87, "Zr": 7.06}, "method": "One cell of this glass, which learned potentials quenched from the melt and DFT then relaxed. One cell's values scatter about the glass's. Springs kept the hot anions from pairing. So fast a quench leaves more disorder than a real glass has, and the composition may really crystallise or unmix. VASP then calculated the cells in r²SCAN+rVV10 at one k-point, without spin. A cell counts as relaxed if no force is over 0.15 eV/Å. A learned potential proposes how the ions follow a strain or a field, and directions in which it slides are pinned. That can leave one cell's modulus a fifth too high. The moduli are Voigt's averages, an upper bound. Neighbours are counted within 1.32 times the cation's usual distance to its three nearest anions, and their means are over the cations. The mean bond length averages each kind of bond's median. The formation energy is from the elements' crystals and molecules, whose runs had their own cutoff and k-meshes, with no correction. The electrons' responses are plain r²SCAN's. The spectrum is of independent electrons on a finer mesh, with the empty bands raised by HSE06's shift. Tauc's line is fitted where α is 30,000 to 200,000 per cm, and no gap is given where it ends well below the cells' lowest transitions. The index is at 633 nm, from ε∞ in a finite field, with that spectrum's dispersion.", "check_against_measurements": {"summary": "Against measurements on dense films and bulk glasses of oxides and oxynitrides, this method's mean error, and its root-mean-square error in a change, were: density 1% low and 5% (45 cases); Young's modulus 18% low and 21% (29 cases); index 1% high and 3% (34 cases); dielectric constant κ 3% low and 37% (76 cases); Tauc gap 13% low and 23% (31 cases, and 1 with no value). Over amorphous materials of all sorts, they were 1% high and 2% for 50 bond lengths, and 1% high and 13% for 53 coordination numbers. No formation energy or thermal conductivity was compared.", "properties": {"density": {"bar": "met", "least_change_taken_as_resolved": "12%"}, "Young's modulus": {"bar": "missed, with an error in a change of 21% (23% among films), against a bar of 11% and 64% for predicting no change", "least_change_taken_as_resolved": "26%"}, "refractive index": {"bar": "missed, with an error in a change of 4.1% among films, against a bar of 3.5% and 19% for predicting no change", "least_change_taken_as_resolved": "7%"}, "dielectric constant κ": {"bar": "missed, with an error in a change of 37% (45% among films), against a bar of 15% and 90% for predicting no change", "least_change_taken_as_resolved": "57%"}, "Tauc gap": {"bar": "missed, with an error in a change of 23%, against a bar of 9% and 39% for predicting no change", "least_change_taken_as_resolved": "26%"}, "mean bond length": {"bar": "missed, with an error in a change of 2.7% among films, against a bar of 2% and 22% for predicting no change", "least_change_taken_as_resolved": "4%"}, "mean coordination number": {"bar": "missed, with an error in a change of 13% (15% among films), against a bar of 10% and 69% for predicting no change", "least_change_taken_as_resolved": "17%"}}}, "atoms_in_the_cell": {"B": 2, "O": 67, "Si": 25, "Zr": 7}, "density_g_per_cm3": 2.943, "youngs_modulus_gpa": 67.881, "mean_coordination": 4.206, "mean_bond_length_angstrom": 1.722, "formation_energy_ev_per_atom": -3.048, "static_dielectric_constant": 5.96, "refractive_index": 1.622, "tauc_gap_ev": 5.905, "bulk_modulus_gpa": 41.563, "shear_modulus_gpa": 27.643, "electronic_dielectric_constant": 2.588, "hse06_gap_between_levels_at_gamma_ev": 5.957, "failures": [], "structure_from_the_learned_potential": {"cubic_cell_side_angstrom": 11.142, "positions_angstrom": {"B": [[4.839, 7.957, 0.513], [8.344, 3.917, 4.81]], "O": [[9.021, 8.992, 7.027], [4.194, 10.951, 9.453], [4.601, 7.373, 4.521], [8.323, 1.404, 6.674], [6.873, 10.113, 9.004], [8.858, 5.429, 1.724], [10.973, 10.479, 7.717], [1.909, 7.847, 3.84], [8.541, 1.08, 9.671], [0.067, 3.905, 0.695], [2.854, 3.915, 7.224], [4.804, 5.479, 6.601], [3.418, 5.851, 2.9], [4.718, 8.392, 8.39], [8.139, 3.244, 0.201], [8.172, 10.299, 0.193], [6.955, 4.173, 5.003], [9.111, 4.858, 5.451], [5.634, 8.717, 10.82], [8.757, 11.01, 2.689], [8.774, 2.895, 4.099], [6.329, 10.381, 2.142], [7.061, 7.472, 8.959], [1.655, 3.337, 9.869], [0.177, 5.517, 6.882], [6.041, 2.11, 8.41], [6.361, 5.021, 0.774], [1.573, 1.775, 0.881], [0.162, 5.504, 9.539], [4.847, 3.625, 3.542], [4.412, 8.542, 1.663], [0.19, 2.173, 2.989], [10.158, 3.069, 9.604], [3.808, 2.028, 10.625], [7.026, 4.955, 8.063], [3.943, 4.202, 1.076], [2.766, 6.715, 7.828], [6.9, 6.296, 3.379], [5.121, 2.786, 6.142], [3.208, 8.703, 6.199], [1.728, 0.657, 9.715], [6.413, 8.299, 6.178], [9.199, 6.278, 8.031], [4.208, 10.271, 3.602], [10.86, 6.382, 4.384], [10.476, 8.392, 3.081], [10.393, 0.681, 5.299], [2.125, 2.157, 5.193], [10.076, 1.589, 0.688], [6.207, 0.805, 10.839], [2.87, 1.129, 7.494], [8.342, 7.589, 4.944], [0.583, 2.44, 7.307], [2.293, 3.523, 3.002], [4.745, 4.637, 9.767], [4.085, 11.085, 1.01], [0.346, 3.913, 4.844], [2.362, 9.548, 8.4], [7.59, 10.326, 5.217], [8.332, 5.631, 10.334], [5.063, 10.779, 6.653], [2.538, 5.822, 5.33], [6.506, 1.572, 4.538], [8.037, 8.452, 1.929], [0.155, 8.693, 5.668], [4.449, 6.701, 0.185], [0.051, 7.858, 8.163]], "Si": [[3.105, 6.806, 4.146], [3.228, 8.312, 7.759], [7.931, 8.882, 5.845], [7.867, 10.04, 1.765], [9.18, 2.246, 10.639], [4.881, 5.141, 0.141], [7.854, 6.074, 8.873], [4.616, 0.634, 10.788], [3.648, 4.285, 2.644], [3.175, 5.506, 6.774], [7.946, 4.834, 0.547], [5.789, 3.01, 4.678], [2.113, 2.423, 6.815], [6.048, 8.68, 9.247], [4.75, 10.087, 2.104], [10.719, 5.159, 5.428], [0.324, 7.936, 4.234], [10.661, 9.014, 7.133], [7.429, 11.117, 10.184], [2.768, 11.104, 8.671], [10.79, 6.292, 8.21], [2.196, 1.973, 10.561], [0.17, 2.385, 1.383], [1.243, 2.88, 4.029], [0.225, 4.031, 10.198]], "Zr": [[6.313, 1.104, 6.749], [8.843, 7.046, 2.944], [6.389, 6.415, 5.146], [5.358, 3.91, 8.056], [10.257, 1.098, 7.171], [4.781, 9.43, 5.297], [8.639, 0.868, 4.379]]}}, "structure_relaxed_by_dft": {"cubic_cell_side_angstrom": 11.116, "positions_angstrom": {"B": [[4.868, 7.961, 0.534], [8.271, 3.892, 4.779]], "O": [[9.024, 9.026, 7.012], [4.219, 10.939, 9.426], [4.616, 7.359, 4.55], [8.296, 1.398, 6.622], [6.865, 10.11, 8.956], [8.804, 5.451, 1.617], [11.01, 10.463, 7.695], [1.915, 7.836, 3.787], [8.578, 1.061, 9.626], [0.088, 3.885, 0.73], [2.817, 3.915, 7.21], [4.723, 5.457, 6.505], [3.485, 5.848, 2.9], [4.703, 8.347, 8.367], [8.158, 3.13, 0.3], [8.174, 10.251, 0.179], [6.882, 4.1, 4.995], [9.025, 4.864, 5.41], [5.596, 8.767, 10.794], [8.778, 10.966, 2.672], [8.731, 2.885, 4.057], [6.336, 10.41, 2.131], [7.06, 7.494, 9.006], [1.674, 3.358, 9.86], [0.13, 5.474, 6.89], [6.109, 2.2, 8.352], [6.287, 4.838, 0.881], [1.67, 1.817, 0.922], [0.17, 5.523, 9.558], [4.784, 3.535, 3.466], [4.448, 8.534, 1.696], [0.19, 2.124, 2.993], [10.134, 3.11, 9.604], [3.862, 2.057, 10.573], [6.941, 5.155, 7.729], [3.813, 4.218, 1.022], [2.737, 6.692, 7.815], [6.911, 6.207, 3.465], [5.031, 2.747, 6.103], [3.18, 8.69, 6.19], [1.76, 0.679, 9.728], [6.418, 8.271, 6.226], [9.18, 6.307, 8.079], [4.224, 10.275, 3.62], [10.841, 6.354, 4.383], [10.439, 8.339, 3.044], [10.371, 0.663, 5.291], [2.111, 2.151, 5.188], [10.163, 1.52, 0.632], [6.239, 0.821, 10.792], [2.876, 1.138, 7.491], [8.349, 7.581, 4.951], [0.567, 2.426, 7.308], [2.21, 3.606, 3.034], [4.825, 4.658, 9.72], [4.103, 11.088, 1.01], [0.263, 3.858, 4.868], [2.366, 9.529, 8.415], [7.542, 10.296, 5.188], [8.061, 5.384, 10.192], [5.048, 10.737, 6.686], [2.472, 5.834, 5.292], [6.462, 1.528, 4.524], [7.954, 8.416, 1.952], [0.167, 8.675, 5.63], [4.548, 6.687, 0.202], [0.086, 7.844, 8.124]], "Si": [[3.121, 6.809, 4.129], [3.205, 8.292, 7.749], [7.92, 8.868, 5.843], [7.86, 10.01, 1.758], [9.212, 2.211, 10.623], [4.868, 5.103, 0.152], [7.768, 6.072, 8.783], [4.647, 0.65, 10.759], [3.595, 4.277, 2.612], [3.102, 5.5, 6.732], [7.86, 4.724, 0.541], [5.71, 2.957, 4.634], [2.097, 2.414, 6.811], [6.021, 8.691, 9.225], [4.76, 10.094, 2.116], [10.647, 5.141, 5.426], [0.329, 7.91, 4.199], [10.668, 9.005, 7.101], [7.449, 11.087, 10.142], [2.776, 11.086, 8.668], [10.769, 6.29, 8.217], [2.246, 2.004, 10.552], [0.223, 2.352, 1.39], [1.203, 2.869, 4.042], [0.244, 4.045, 10.208]], "Zr": [[6.29, 1.101, 6.717], [8.802, 7.004, 2.936], [6.402, 6.355, 5.252], [5.339, 3.949, 7.968], [10.221, 1.08, 7.171], [4.783, 9.401, 5.307], [8.625, 0.864, 4.355]]}}, "run_times": ["melt and quench on the learned potential PET-MAD-S 1.6 (with VASP's single points, to correct its pressure), 6 runs (99 to 101 atoms): 5,961 to 8,568 s each on 4 vCPUs (AMD EPYC).", "r²SCAN+rVV10 relaxation in VASP, 6 runs (99 to 101 atoms): 297 to 749 s each on 16 vCPUs (AMD EPYC).", "r²SCAN response to a field in VASP, 4 runs (101 atoms): 741 to 2,112 s each on 16 vCPUs (AMD EPYC, Intel Xeon).", "r²SCAN response to a field in VASP (again, by damped steps, as the Born charges had missed their sum rule), 2 runs (101 atoms): 1,234 to 1,772 s each on 16 vCPUs (AMD EPYC, Intel Xeon).", "r²SCAN+rVV10 force constants in VASP, 4 runs (101 atoms): 522 to 845 s each on 16 vCPUs (AMD EPYC).", "r²SCAN+rVV10 elastic constants in VASP, 6 runs (99 to 101 atoms): 733 to 1,701 s each on 16 vCPUs (AMD EPYC, Intel Xeon).", "HSE06 levels in VASP, 4 runs (101 atoms): 195 to 300 s each on 16 vCPUs (AMD EPYC).", "r²SCAN optical spectrum in VASP, 4 runs (101 atoms): 468 to 738 s each on 16 vCPUs (AMD EPYC)."]}